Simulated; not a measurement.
{"what": "Decomposition of SiCl2I2 in the gas", "formula": "SiCl2I2", "about": "The first step by which one uncharged molecule falls into two, in the gas, which competes with atomic layer deposition. Routes of several steps, chains of radicals, reactions between molecules and those on surfaces weren't searched, and any of them can be far faster. The molecule is a precursor, a co-reactant or a possible by-product of a cycle that deposits a conductor, and may never have been made. Formulas show which atoms are joined, and no multiple bonds.", "method": {"program": "The DFT code, in Gaussian basis sets, with all electrons and scalar relativity (X2C), but for the values that are marked as in plane waves.", "search": "The learned potential OrbMol-v2 searched each species' shapes, conformers and spins. It also ranked the breaking of every bond outside a ring, and the usual eliminations, in which an atom or group moves through a ring of up to six to another that then leaves. It sought the saddles of up to six with low products. DFT followed the loss of each ligand from a metal, and what the potential found likeliest of the rest. Retro-ene steps, those that break two bonds of a ring, and most within one alkyl group weren't searched.", "structures": "The lowest few forms of each low spin, and the saddles, were relaxed in PBE0-D3(BJ), which also gave the harmonic vibrations. That used x2c-TZVPPall on C and H, and the energies' basis on other atoms.", "energies": "Single points on those structures, each with a search for lower electronic states, in x2c-TZVPPall (quadruple zeta from K on) with added diffuse functions, and with no counterpoise correction. Open shells are unrestricted, and so is a singlet where that lowers it. Each species has the spin that is lowest in ωB97M-V, which is the main method, and a saddle has the molecule's. ωB97M(2) is a double hybrid, which can fail badly for a partly filled d shell.", "CCSD(T)": "On restricted Hartree–Fock orbitals, in x2c-TZVPPall, plus MP2's change on going to x2c-QZVPPall with added diffuse functions. Hf to Hg instead have cc-pwCVTZ-PP and cc-pwCVQZ-PP, with core potentials. The valence is correlated, with any shells just under it. It isn't extrapolated to a complete basis.", "plane_waves": "Four functionals that are used on metals' surfaces are shown for comparison, and enter no rate. They are PAW single points on the same structures and spins, with 10 Å or more between periodic images, and cutoffs centred on 510 or 570 eV. RPBE has no dispersion, and optB88-vdW is close kin to rev-vdW-DF2, so their agreement shows little.", "thermal_terms": "An ideal gas of rigid rotors with unscaled harmonic vibrations, in one conformer. The entropy of modes under about 100 cm⁻¹ is damped by Grimme's formula. All the methods share these terms, and the spin–orbit shift.", "charges_and_bond_orders": "Intrinsic charges come from the DFT code's own form of intrinsic atomic orbitals, and bond orders are Wiberg–Mayer indices in similar orbitals.", "rates": "A channel with a saddle has transition-state theory's rate, with no tunnelling. One without is a rough ceiling, as no path was calculated: the equilibrium constant, times the rate at which its products would rejoin at every collision of hard spheres 5 Å across. That ceiling and kT/h cap every channel. A barrier to rejoining, a change of spin or the need to line up can make the real rate lower by powers of ten. Each is then slowed to 100 Pa of N2 by Lindemann and Hinshelwood's formula, with strong collisions and harmonic states. They're forward rates alone, and an error of 10 kJ/mol changes one 8-fold at 300 °C. The shared entropies' error can be tenfold too, and isn't in the spread."}, "check_against_measurements": "On 36 measured main-group bond enthalpies (nearly all to H, halogens or alkyls, and none of them to Ga or In), ωB97M-V is off by a mean of 10 kJ/mol (3.1%), and passes the marks that were set beforehand. A check on 9 measured activation energies (of β-hydride elimination from alkyls of B, Al and Ga, and of the decay of SiH4, Si2H6 and GeH4) missed its marks, as only 5 gave a saddle in PBE0. With ωB97M-V added for such saddles, 9 of the same cases give one, and ωB97M-V is off by a mean of 10 kJ/mol (6.3%), and most on Si2H6, whose saddle lies under its products. Its changes between like molecules are 83% off, and too few are clear for a verdict. Against 5 measured rates of silanes' and aluminium alkyls' eliminations at high pressure, the rates were off by a mean factor of 18.1 in ωB97M-V, 19.8 in PBE0-D3(BJ) and 86.0 in r²SCAN-D4. As free-energy barriers, in ωB97M-V, 8 differences between them of over 0.2 eV (0.68 on average) were 29% off, and 100% had the right sign. So ωB97M-V missed our pass mark (tenfold, with differences under 50% off and 85% right in sign). No transition metal's rate was checked, nor the slowing at low pressure.", "searched": {"starts_of_the_molecule": 16, "channels_ranked_by_the_learned_potential": 5, "saddles_sought": 1, "saddles_that_it_found": 1}, "doubts": ["Some of these results are doubtful; see the notes after them."], "channels": [{"reaction": "SiCl2I2 → SiCl2I + I", "how": "a covalent bond breaks", "products_less_the_molecule": {"enthalpy_at_298_K_kJ_per_mol": {"ωB97M-V": 283.0, "PBE0-D3(BJ)": 281.8, "r²SCAN-D4": 272.2, "ωB97M(2)": 294.1, "CCSD(T)": 289.5}, "agreement": "They agree on its sign, and span 22 kJ/mol, or 8% of ωB97M-V's.", "the_same_in_plane_waves": {"rev-vdW-DF2": 270.0, "r²SCAN+rVV10": 274.8, "optB88-vdW": 266.7, "RPBE": 241.0}, "spin–orbit_shift_within_those_kJ_per_mol (self-consistent two-component PBE0's)": -31.6, "PBE0-D3(BJ)_entropy_at_298_K_and_1_bar_J_per_mol_K": 145}, "ceiling_on_the_forward_rate_at_300_°C": {"log10_per_s_in_100_Pa_of_N2": {"ωB97M-V": -10.3, "PBE0-D3(BJ)": -10.2, "r²SCAN-D4": -9.4, "ωB97M(2)": -11.2, "CCSD(T)": -10.8}, "in_ωB97M-V": {"at_high_pressure": {"log10_per_s": -8.5, "Arrhenius_energy_kJ_per_mol": 282, "log10_of_the_prefactor_per_s": 17.2}, "log10_of_the_share_of_10_Pa_of_this_reactant_that_this_step_alone_would_split_at_equilibrium": -7.0}}}, {"reaction": "SiCl2I2 → SiCl2 + I2", "how": "I and I join and leave the same Si", "products_less_the_molecule": {"enthalpy_at_298_K_kJ_per_mol": {"ωB97M-V": 271.6, "PBE0-D3(BJ)": 291.8, "r²SCAN-D4": 295.7, "ωB97M(2)": 283.0, "CCSD(T)": 282.8}, "agreement": "They agree on its sign, and span 24 kJ/mol, or 9% of ωB97M-V's.", "the_same_in_plane_waves": {"rev-vdW-DF2": 250.4, "r²SCAN+rVV10": 297.0, "optB88-vdW": 247.9, "RPBE": 230.8}, "spin–orbit_shift_within_those_kJ_per_mol (self-consistent two-component PBE0's)": -3.4, "PBE0-D3(BJ)_entropy_at_298_K_and_1_bar_J_per_mol_K": 157}, "saddle": {"notes": "It's the lowest of 16 tries with the learned potential, refined in PBE0-D3(BJ). It was followed downhill to both sides in PBE0-D3(BJ).", "over_the_molecule": {"enthalpy_at_298_K_kJ_per_mol": {"ωB97M-V": 320.2, "PBE0-D3(BJ)": 300.5, "r²SCAN-D4": 292.4, "ωB97M(2)": 331.7, "CCSD(T)": 322.9}, "agreement": "They agree on its sign, and span 39 kJ/mol, or 12% of ωB97M-V's.", "the_same_in_plane_waves": {"rev-vdW-DF2": 256.7, "r²SCAN+rVV10": 291.9, "optB88-vdW": 253.4, "RPBE": 253.2}, "spin–orbit_shift_within_those_kJ_per_mol (self-consistent two-component PBE0's)": -10.1, "PBE0-D3(BJ)_entropy_at_298_K_and_1_bar_J_per_mol_K": 20}, "in_PBE0-D3(BJ)": {"imaginary_wavenumber_cm⁻¹": 342, "breaking": [{"bond": "Si–I", "length_Å": 2.64, "PBE0_order": 0.82}, {"bond": "Si–I", "length_Å": 3.86, "PBE0_order": 0.17}], "forming": [{"bond": "I–I", "length_Å": 2.864, "PBE0_order": 0.64}], "atoms_Å": "Cl 0.000 0.000 0.000; Si 1.665 -0.699 -1.023; Cl 1.237 -0.359 -3.025; I 4.019 -3.463 0.286; I 1.385 -3.316 -0.828"}}, "forward_rate_at_300_°C": {"log10_per_s_in_100_Pa_of_N2": {"ωB97M-V": -15.3, "PBE0-D3(BJ)": -13.5, "r²SCAN-D4": -12.8, "ωB97M(2)": -16.3, "CCSD(T)": -15.5}, "in_ωB97M-V": {"at_high_pressure": {"log10_per_s": -15.3, "Arrhenius_energy_kJ_per_mol": 320, "log10_of_the_prefactor_per_s": 13.9}, "log10_of_the_share_of_10_Pa_of_this_reactant_that_this_step_alone_would_split_at_equilibrium": -6.2}}}], "these_channels_together": {"conditions": "10 Pa of the vapour in 100 Pa of N2. In ωB97M-V at 300 °C the fastest is SiCl2I2 → SiCl2I + I, which has only a ceiling. It's for single molecules, with no oligomer counted.", "fastest_of_them_at_300_°C": "the same in every method", "log10_of_the_ceiling_on_the_forward_rate_per_s": {"100 °C": {"ωB97M-V": -23.1, "PBE0-D3(BJ)": -23.0, "r²SCAN-D4": -21.7, "ωB97M(2)": -24.6, "CCSD(T)": -24.0}, "200 °C": {"ωB97M-V": -15.2, "PBE0-D3(BJ)": -15.1, "r²SCAN-D4": -14.2, "ωB97M(2)": -16.4, "CCSD(T)": -15.9}, "300 °C": {"ωB97M-V": -10.3, "PBE0-D3(BJ)": -10.2, "r²SCAN-D4": -9.4, "ωB97M(2)": -11.2, "CCSD(T)": -10.8}, "400 °C": {"ωB97M-V": -6.9, "PBE0-D3(BJ)": -6.8, "r²SCAN-D4": -6.2, "ωB97M(2)": -7.6, "CCSD(T)": -7.3}}, "spread_across_methods_in_powers_of_ten": {"100 °C": 2.9, "200 °C": 2.2, "300 °C": 1.8, "400 °C": 1.5}, "°C_at_which_the_ceiling_on_the_forward_rate_reaches_0.01_per_s": {"ωB97M-V": 640, "PBE0-D3(BJ)": 635, "r²SCAN-D4": 605, "ωB97M(2)": 675, "CCSD(T)": 660}, "°C_at_which_SiCl2I2 → SiCl2I + I_alone_would_split_1%_of_10_Pa_of_its_reactant_at_equilibrium": {"ωB97M-V": 665, "PBE0-D3(BJ)": 660, "r²SCAN-D4": 630, "ωB97M(2)": 700, "CCSD(T)": 685}}, "species": [{"species": "SiCl2I2", "spin_in_ωB97M-V": "singlet", "in_PBE0-D3(BJ)": {"bond_lengths_Å": {"Si–Cl": [2.03], "Si–I": [2.42]}, "dipole_moment_D": 0.51, "highest_filled_level_eV": -7.93, "orbital_gap_eV": 5.9, "zero_point_energy_kJ_per_mol": 14.9, "entropy_at_298_K_J_per_mol_K": 385, "atoms_Å": "Cl 0.000 0.000 0.000; Si 1.077 -1.220 -1.219; Cl 1.121 -0.392 -3.076; I 3.334 -1.411 -0.373; I 0.009 -3.386 -1.331"}}, {"species": "SiCl2I", "spin_in_ωB97M-V": "doublet", "in_PBE0-D3(BJ)": {"bond_lengths_Å": {"Si–Cl": [2.05], "Si–I": [2.44]}, "atoms_Å": "Cl 0.000 0.000 0.000; Si 0.686 -1.456 1.266; Cl 1.954 -0.593 2.624; I -1.176 -2.541 2.408"}}, {"species": "I", "spin_in_ωB97M-V": "doublet"}, {"species": "SiCl2", "spin_in_ωB97M-V": "singlet", "in_PBE0-D3(BJ)": {"bond_lengths_Å": {"Si–Cl": [2.08]}, "atoms_Å": "Cl 0.000 0.000 0.000; Si 1.859 0.891 -0.262; Cl 1.871 1.216 -2.315"}}, {"species": "I2", "spin_in_ωB97M-V": "singlet", "in_PBE0-D3(BJ)": {"bond_lengths_Å": {"I–I": [2.65]}, "atoms_Å": "I 0.000 0.000 0.000; I 1.816 1.906 -0.337"}}], "relaxed_again_in_plane_waves": {"method": "From the same search, relaxed in rev-vdW-DF2 with the spin held, and with vibrations by finite differences. Its entropy is harmonic, at 1 bar, with softer modes raised to 50 cm⁻¹.", "species": [{"species": "SiCl2I2", "in_rev-vdW-DF2": {"spin": "singlet", "entropy_at_298_K_J_per_mol_K": 392, "wavenumbers_cm⁻¹_(imaginary_as_negative)": "75 100 139 147 149 261 415 519 562"}}]}, "notes_on_the_results": {"doubts": ["The DFT code warned of the saddle of SiCl2I2 → SiCl2 + I2 in ωB97M-V (changed spin), so that method's value is less sure.", "The DFT code warned of the saddle of SiCl2I2 → SiCl2 + I2 in ωB97M(2) (changed spin), so that method's value is less sure.", "The DFT code warned of the saddle of SiCl2I2 → SiCl2 + I2 in r²SCAN-D4 (changed spin), so that method's value is less sure."]}, "run_times": ["search over shapes, conformers and spins, with the learned potential OrbMol-v2, 4 runs (2 to 5 atoms): 7 to 20 s each on 4 vCPUs (AMD EPYC, Intel Xeon).", "rev-vdW-DF2 relaxations and vibrations in plane waves, in the DFT code (5 atoms): 401 s on 8 vCPUs (AMD EPYC).", "single points in four functionals in plane waves, in the DFT code, 7 runs (1 to 5 atoms): 66 to 518 s each on 8 vCPUs (AMD EPYC).", "PBE0-D3(BJ) relaxations and vibrations, in the DFT code, 5 runs (1 to 5 atoms): 8 to 392 s each on 4 vCPUs (AMD EPYC).", "single points in four functionals, with PBE0's charges and bond orders, in the DFT code, 6 runs (1 to 5 atoms): 8 to 177 s each on 4 vCPUs (AMD EPYC).", "survey of the ways to fall apart, with the learned potential OrbMol-v2 (5 atoms): 23 s on 4 vCPUs (AMD EPYC).", "PBE0 single points without and with spin–orbit coupling, in the DFT code, 6 runs (1 to 5 atoms): 5 to 116 s each on 4 vCPUs (AMD EPYC).", "CCSD(T) in a triple-zeta basis, and MP2 in a quadruple-zeta one, in the DFT code, 2 runs (5 atoms): 21 to 36 s each on 16 vCPUs (AMD EPYC).", "CCSD(T) in a triple-zeta basis, and MP2 in a quadruple-zeta one, in the DFT code, 2 runs (2 to 4 atoms): 7 to 67 s each on 8 vCPUs (AMD EPYC).", "CCSD(T) in a triple-zeta basis, and MP2 in a quadruple-zeta one, in the DFT code, 2 runs (1 to 3 atoms): 5 s each on 4 vCPUs (AMD EPYC).", "search for a saddle point, with the learned potential OrbMol-v2 (5 atoms): 44 s on 4 vCPUs (Intel Xeon).", "PBE0-D3(BJ) saddle search and vibrations, in the DFT code (5 atoms): 2,184 s on 4 vCPUs (AMD EPYC)."]}